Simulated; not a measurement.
{"material": "Pt2Si", "structure_type": "space group I4/mmm", "space_group": "I4/mmm (139)", "method": "Plane-wave PAW DFT, on a perfect, fully ordered crystal. r²SCAN, PBEsol and RPBE each relaxed it at 0 K within its space group, and searched its primitive cell for a lower electronic or magnetic state. Each keeps its own lattice. The main method is r²SCAN, whose lattice and moments any further method takes, with no such search. Spin–orbit coupling is left out unless it's named. Each film or square line is a flawless single crystal at 295 K, with the bulk's bands, and with walls that are assumed to scatter every electron diffusely. Grain boundaries, liners, surface states and confinement are left out, so the narrowest widths only show that model's limit. It's solved in the relaxation-time approximation, in which each state takes the transport time of the nearest patch of the Fermi surface in the bulk's full Boltzmann solution for scattering by phonons. A mean is over 192 evenly spread orientations, as for long grains in series.", "lab_check": "This model passed its lab check on elemental metals' films. With diffuse faces the main method differed from 16 measured rises in resistivity of thin single-crystal films, of 6 elemental metals and nearly all from one laboratory, by 39% on average (12 too low), where our limit for passing is 50%, and gave about half of the one magnet's. It differed from 12 less certain values by a factor of 1.5 on average. An earlier study of this model missed a stricter limit on more films. Lines are unchecked. No compound has a firm check.", "conventional_cell_by_method": {"r²SCAN": {"a_A": 3.9438, "c_A": 5.9592}, "PBEsol": {"a_A": 3.9302, "c_A": 5.9413}, "RPBE": {"a_A": 3.9902, "c_A": 6.0516}}, "primitive_cell_in_r²SCAN": {"vectors_A": [[-1.9719, 1.9719, 2.9796], [1.9719, -1.9719, 2.9796], [1.9719, 1.9719, -2.9796]], "fractional_sites": [["Si", 0.0, 0.0, 0.0], ["Pt", 0.75, 0.25, 0.5], ["Pt", 0.25, 0.75, 0.5]]}, "largest_difference_from_a_fuller_solution_on_the_Cartesian_axes_at_5_to_20_nm_percent": {"r²SCAN": 3.1, "PBEsol": 3.1, "RPBE": 3.0, "r²SCAN with spin–orbit coupling": 3.6}, "widths_nm": [2, 3, 4, 5, 7, 10, 15, 20, 30, 50], "mean_resistivity_uohm_cm": {"r²SCAN": {"bulk": 4.23, "film": [31.1, 23.4, 19.2, 16.6, 13.5, 11.0, 8.94, 7.84, 6.68, 5.69], "line": [75.2, 52.0, 40.3, 33.3, 25.1, 19.0, 14.1, 11.7, 9.16, 7.14]}, "PBEsol": {"bulk": 4.24, "film": [31.3, 23.4, 19.3, 16.7, 13.6, 11.1, 8.97, 7.86, 6.7, 5.71], "line": [75.5, 52.2, 40.5, 33.4, 25.2, 19.1, 14.2, 11.7, 9.2, 7.16]}, "RPBE": {"bulk": 4.78, "film": [32.6, 24.6, 20.3, 17.6, 14.3, 11.7, 9.6, 8.46, 7.26, 6.25], "line": [77.2, 53.5, 41.6, 34.4, 26.1, 19.8, 14.8, 12.3, 9.76, 7.7]}, "r²SCAN with spin–orbit coupling": {"bulk": 5.24, "film": [33.9, 25.6, 21.2, 18.5, 15.1, 12.5, 10.2, 9.07, 7.83, 6.78], "line": [78.9, 54.9, 42.8, 35.5, 27.1, 20.7, 15.6, 13.0, 10.4, 8.29]}}, "least_and_most_of_the_orientations_tried_in_r²SCAN_uohm_cm": {"film": {"5 nm": [7.88, 30.3], "10 nm": [6.07, 17.6], "20 nm": [4.91, 10.9]}, "line": {"5 nm": [15.0, 48.7], "10 nm": [9.67, 26.6], "20 nm": [6.72, 15.4]}}, "by_top_face_in_r²SCAN_uohm_cm": {"(001), with the current along [100]": {"film": {"5 nm": 30.3, "10 nm": 17.6, "20 nm": 10.9}, "line": {"5 nm": 43.8, "10 nm": 24.3, "20 nm": 14.4}}, "(001), with the current at right angles to [100]": {"film": {"5 nm": 30.3, "10 nm": 17.6, "20 nm": 10.9}, "line": {"5 nm": 43.9, "10 nm": 24.3, "20 nm": 14.4}}, "(100), with the current along [010]": {"film": {"5 nm": 16.7, "10 nm": 11.6, "20 nm": 8.53}, "line": {"5 nm": 43.8, "10 nm": 24.3, "20 nm": 14.4}}, "(100), with the current at right angles to [010]": {"film": {"5 nm": 7.88, "10 nm": 6.07, "20 nm": 4.91}, "line": {"5 nm": 15.0, "10 nm": 9.67, "20 nm": 6.72}}, "(110), with the current along [1-11]": {"film": {"5 nm": 18.6, "10 nm": 11.7, "20 nm": 7.86}, "line": {"5 nm": 31.0, "10 nm": 17.6, "20 nm": 10.8}}, "(110), with the current at right angles to [1-11]": {"film": {"5 nm": 19.7, "10 nm": 12.3, "20 nm": 8.21}, "line": {"5 nm": 33.4, "10 nm": 18.8, "20 nm": 11.4}}, "(101), with the current along [010]": {"film": {"5 nm": 19.0, "10 nm": 12.5, "20 nm": 8.89}, "line": {"5 nm": 43.7, "10 nm": 24.2, "20 nm": 14.3}}, "(101), with the current at right angles to [010]": {"film": {"5 nm": 13.7, "10 nm": 9.18, "20 nm": 6.62}, "line": {"5 nm": 20.1, "10 nm": 12.6, "20 nm": 8.49}}, "(111), with the current along [1-10]": {"film": {"5 nm": 21.6, "10 nm": 13.8, "20 nm": 9.51}, "line": {"5 nm": 48.7, "10 nm": 26.6, "20 nm": 15.4}}, "(111), with the current at right angles to [1-10]": {"film": {"5 nm": 10.1, "10 nm": 7.28, "20 nm": 5.62}, "line": {"5 nm": 19.7, "10 nm": 12.2, "20 nm": 8.11}}}, "mean_resistivity_of_a_10_nm_line": {"range_across_methods_as_percent_of_their_mean": 8.6, "over_copper's_in_the_same_functional": {"r²SCAN": 2.34, "PBEsol": 2.37, "RPBE": 2.28, "r²SCAN with spin–orbit coupling": 2.54}}, "mean_resistivity_of_a_5_nm_line": {"range_across_methods_as_percent_of_their_mean": 6.6, "over_copper's_in_the_same_functional": {"r²SCAN": 2.29, "PBEsol": 2.33, "RPBE": 2.23, "r²SCAN with spin–orbit coupling": 2.45}}, "run_times": ["r²SCAN relaxation of the crystal, with a search for lower electronic states, in the DFT code (3 atoms): 225 s on 16 vCPUs (AMD EPYC).", "PBEsol relaxation of the crystal, with a search for lower electronic states, in the DFT code (3 atoms): 71 s on 32 vCPUs (AMD EPYC).", "RPBE relaxation of the crystal, with a search for lower electronic states, in the DFT code (3 atoms): 97 s on 32 vCPUs (AMD EPYC).", "r²SCAN phonons and phonon-limited resistivity, in the DFT code (3 atoms): 697 s on 32 vCPUs (AMD EPYC).", "PBEsol phonons and phonon-limited resistivity, in the DFT code (3 atoms): 309 s on 32 vCPUs (AMD EPYC).", "RPBE phonons and phonon-limited resistivity, in the DFT code (3 atoms): 376 s on 32 vCPUs (AMD EPYC).", "r²SCAN with spin–orbit coupling phonons and phonon-limited resistivity, in the DFT code (3 atoms): 5,010 s on 32 vCPUs (Intel Xeon)."]}